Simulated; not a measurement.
{"series": "A free film of cubic (Fm-3m) ZrO2 with (100) faces, 6 layers of cations thick, at its crystal's own lattice, with both faces ended alike", "what_changes": "the ending", "about": "These values are gathered from the members' own records, and the series may have further members that aren't given here. A pair of members is compared in the methods that have both. The methods disagree on it if two put it in opposite orders, each by more than any stated margin, and it's otherwise too close to tell if one is within that margin. Signs are counted likewise. A percentage is null where the mean size is within the margin. Agreement between methods doesn't show that they're right.", "quantities": [{"quantity": "the film's gap, in eV", "methods_and_checks": [{"for": ["bare"], "about": "Single points, in VASP unless another code is named, on r²SCAN+rVV10 structures that the learned potential PET-MAD searched, at 0 K with static nuclei. One-shot HSE06 is HSE06's energy and levels on r²SCAN+rVV10's orbitals, without self-consistency. The crystals' ionisation energies in HSE06, one-shot or self-consistent, against 9 from photoemission on oxides and GaN: 7% off on average (our mark is 10%), and 3 are too large in size; the changes between them are 71% off (mark 50%), and 24 of 27 go the right way. This missed our marks. A search with twice the effort, from another seed, found a lower form, by over 0.02 J/m², in 0 of 40 bare films that keep their phase. The largest gain was 0.00 J/m², or 0% of their mean surface energy. The records give the forms so found, but a film with no such start may have missed as much. One-shot gaps are wider than self-consistent ones by 10% in TiO2, 32% in CeO2, and within 5% of them in our other compounds that had both."}, {"for": ["1 × (H2O taken up) on each face", "2 × (H2O taken up) on each face"], "about": "Single points, in VASP unless another code is named, on r²SCAN+rVV10 structures that the learned potential PET-MAD searched, at 0 K with static nuclei. One-shot HSE06 is HSE06's energy and levels on r²SCAN+rVV10's orbitals, without self-consistency. The crystals' ionisation energies in HSE06, one-shot or self-consistent, against 9 from photoemission on oxides and GaN: 7% off on average (our mark is 10%), and 3 are too large in size; the changes between them are 71% off (mark 50%), and 24 of 27 go the right way. This missed our marks. A search with twice the effort, from another seed, found a lower form, by over 0.02 J/m², in 3 of 34 films with an ending or moved ions that keep their phase. The largest gain was 0.09 J/m², or 8% of their mean surface energy. The records give the forms so found, but a film with no such start may have missed as much. With hydrogen on the faces, the levels depend on which of several nearly tied arrangements is lowest. In 33 of our first 94 watered films with several forms, those within 0.1 eV of each other differed by over 0.5 eV in the vacuum's step, and by up to 1.9 eV, or 30% of an ionisation energy. One-shot gaps are wider than self-consistent ones by 10% in TiO2, 32% in CeO2, and within 5% of them in our other compounds that had both."}], "members": [{"member": "bare", "note": "It keeps its phase only while its symmetry is held.", "r²SCAN+rVV10": 2.72, "one-shot HSE06": 3.89, "HSE06": 3.76}, {"member": "1 × (H2O taken up) on each face", "note": "It has left its phase, as it was cut, and its middle fits the polar orthorhombic (Pca2₁) crystal.", "r²SCAN+rVV10": 4.26, "one-shot HSE06": 5.5, "HSE06": 5.38}, {"member": "2 × (H2O taken up) on each face", "note": "It has left its phase, as it was cut, and its middle fits the tetragonal (P4₂/nmc) crystal.", "r²SCAN+rVV10": 4.5, "one-shot HSE06": 5.75, "HSE06": 5.64}], "agreement": {"margin": 0.05, "all methods": {"on_each_member's_sign": {"agree": 3, "disagree": 0}, "on_each_pair's_order": {"agree": 3, "disagree": 0}}, "one-shot HSE06 against r²SCAN+rVV10": {"on_each_member's_sign": {"agree": 3, "disagree": 0}, "on_each_pair's_order": {"agree": 3, "disagree": 0}, "mean_difference": 1.22, "mean_absolute_difference_as_percent_of_the_mean_size": 31.9, "mean_absolute_difference_in_changes_between_members_as_percent_of_their_mean_size": 4.5}, "HSE06 against r²SCAN+rVV10": {"on_each_member's_sign": {"agree": 3, "disagree": 0}, "on_each_pair's_order": {"agree": 3, "disagree": 0}, "mean_difference": 1.1, "mean_absolute_difference_as_percent_of_the_mean_size": 28.7, "mean_absolute_difference_in_changes_between_members_as_percent_of_their_mean_size": 5.6}}}, {"quantity": "the film's energy over the compound's usual crystal, against free H2O at 0 K, in meV per cation", "methods_and_checks": ["Single points, in VASP unless another code is named, on r²SCAN+rVV10 structures that the learned potential PET-MAD searched, at 0 K with static nuclei. One-shot HSE06 is HSE06's energy and levels on r²SCAN+rVV10's orbitals, without self-consistency. r²SCAN+rVV10's adsorption energies of water, with no vibrations, against 10 heats measured on oxides' powders: 39% off on average (our mark is 25%), and 10 are too large in size; the changes between them are 59% off (mark 50%), and 26 of 33 go the right way. This missed our marks. r²SCAN+rVV10's adsorption energies of water and ammonia, with no vibrations, against 6 from thermal desorption off single faces of TiO2 and MgO: 24% off on average (our mark is 25%), and 5 are too large in size; the changes between them are 40% off (mark 50%), and 6 of 6 go the right way. This met our marks. r²SCAN+rVV10's surface energies with water, against 7 measured on powders: 62% off on average (our mark is 25%), and 0 are too large in size; the changes between them are 92% off (mark 50%), and 13 of 17 go the right way. This missed our marks. A search with twice the effort, from another seed, found a lower form, by over 0.02 J/m², in 3 of 34 films with an ending or moved ions that keep their phase. The largest gain was 0.09 J/m², or 8% of their mean surface energy. The records give the forms so found, but a film with no such start may have missed as much."], "members": [{"member": "1 × (H2O taken up) on each face", "note": "It has left its phase, as it was cut, and its middle fits the polar orthorhombic (Pca2₁) crystal.", "r²SCAN+rVV10": 187.5, "r²SCAN": 163.9, "PBEsol": 155.0, "LDA": 130.8, "one-shot HSE06": 177.4, "HSE06": 176.7}, {"member": "2 × (H2O taken up) on each face", "note": "It has left its phase, as it was cut, and its middle fits the tetragonal (P4₂/nmc) crystal.", "r²SCAN+rVV10": 20.0, "r²SCAN": 38.2, "PBEsol": 8.7, "LDA": -132.6, "one-shot HSE06": 89.0, "HSE06": 85.1}], "agreement": {"margin": 3.0, "all methods": {"on_each_member's_sign": {"agree": 1, "disagree": 1}, "on_each_pair's_order": {"agree": 1, "disagree": 0}}, "r²SCAN against r²SCAN+rVV10": {"on_each_member's_sign": {"agree": 2, "disagree": 0}, "on_each_pair's_order": {"agree": 1, "disagree": 0}, "mean_difference": -2.7, "mean_absolute_difference_as_percent_of_the_mean_size": 20.1, "mean_absolute_difference_in_changes_between_members_as_percent_of_their_mean_size": 25.0}, "PBEsol against r²SCAN+rVV10": {"on_each_member's_sign": {"agree": 2, "disagree": 0}, "on_each_pair's_order": {"agree": 1, "disagree": 0}, "mean_difference": -21.9, "mean_absolute_difference_as_percent_of_the_mean_size": 21.1, "mean_absolute_difference_in_changes_between_members_as_percent_of_their_mean_size": 12.7}, "LDA against r²SCAN+rVV10": {"on_each_member's_sign": {"agree": 1, "disagree": 1}, "on_each_pair's_order": {"agree": 1, "disagree": 0}, "mean_difference": -105.0, "mean_absolute_difference_as_percent_of_the_mean_size": 100.9, "mean_absolute_difference_in_changes_between_members_as_percent_of_their_mean_size": 57.3}, "one-shot HSE06 against r²SCAN+rVV10": {"on_each_member's_sign": {"agree": 2, "disagree": 0}, "on_each_pair's_order": {"agree": 1, "disagree": 0}, "mean_difference": 29.5, "mean_absolute_difference_as_percent_of_the_mean_size": 38.1, "mean_absolute_difference_in_changes_between_members_as_percent_of_their_mean_size": 47.2}, "HSE06 against r²SCAN+rVV10": {"on_each_member's_sign": {"agree": 2, "disagree": 0}, "on_each_pair's_order": {"agree": 1, "disagree": 0}, "mean_difference": 27.1, "mean_absolute_difference_as_percent_of_the_mean_size": 36.6, "mean_absolute_difference_in_changes_between_members_as_percent_of_their_mean_size": 45.3}}}, {"quantity": "the energy of the change from the bare film, against free H2O at 0 K, in eV for each (H2O taken up)", "methods_and_checks": ["Single points, in VASP unless another code is named, on r²SCAN+rVV10 structures that the learned potential PET-MAD searched, at 0 K with static nuclei. One-shot HSE06 is HSE06's energy and levels on r²SCAN+rVV10's orbitals, without self-consistency. r²SCAN+rVV10's adsorption energies of water, with no vibrations, against 10 heats measured on oxides' powders: 39% off on average (our mark is 25%), and 10 are too large in size; the changes between them are 59% off (mark 50%), and 26 of 33 go the right way. This missed our marks. r²SCAN+rVV10's adsorption energies of water and ammonia, with no vibrations, against 6 from thermal desorption off single faces of TiO2 and MgO: 24% off on average (our mark is 25%), and 5 are too large in size; the changes between them are 40% off (mark 50%), and 6 of 6 go the right way. This met our marks. r²SCAN+rVV10's surface energies with water, against 7 measured on powders: 62% off on average (our mark is 25%), and 0 are too large in size; the changes between them are 92% off (mark 50%), and 13 of 17 go the right way. This missed our marks. A search with twice the effort, from another seed, found a lower form, by over 0.02 J/m², in 3 of 34 films with an ending or moved ions that keep their phase. The largest gain was 0.09 J/m², or 8% of their mean surface energy. The records give the forms so found, but a film with no such start may have missed as much."], "members": [{"member": "1 × (H2O taken up) on each face", "note": "It has left its phase, as it was cut, and its middle fits the polar orthorhombic (Pca2₁) crystal.", "r²SCAN+rVV10": -4.016, "r²SCAN": -3.903, "PBEsol": -3.541, "LDA": -3.814, "one-shot HSE06": -3.647, "HSE06": -3.624}, {"member": "2 × (H2O taken up) on each face", "note": "It has left its phase, as it was cut, and its middle fits the tetragonal (P4₂/nmc) crystal.", "r²SCAN+rVV10": -2.51, "r²SCAN": -2.328, "PBEsol": -2.209, "LDA": -2.697, "one-shot HSE06": -2.089, "HSE06": -2.086}], "agreement": {"margin": 0.03, "all methods": {"on_each_member's_sign": {"agree": 2, "disagree": 0}, "on_each_pair's_order": {"agree": 1, "disagree": 0}}, "r²SCAN against r²SCAN+rVV10": {"on_each_member's_sign": {"agree": 2, "disagree": 0}, "on_each_pair's_order": {"agree": 1, "disagree": 0}, "mean_difference": 0.147, "mean_absolute_difference_as_percent_of_the_mean_size": 4.5, "mean_absolute_difference_in_changes_between_members_as_percent_of_their_mean_size": 4.6}, "PBEsol against r²SCAN+rVV10": {"on_each_member's_sign": {"agree": 2, "disagree": 0}, "on_each_pair's_order": {"agree": 1, "disagree": 0}, "mean_difference": 0.388, "mean_absolute_difference_as_percent_of_the_mean_size": 11.9, "mean_absolute_difference_in_changes_between_members_as_percent_of_their_mean_size": 11.6}, "LDA against r²SCAN+rVV10": {"on_each_member's_sign": {"agree": 2, "disagree": 0}, "on_each_pair's_order": {"agree": 1, "disagree": 0}, "mean_difference": 0.0075, "mean_absolute_difference_as_percent_of_the_mean_size": 6.0, "mean_absolute_difference_in_changes_between_members_as_percent_of_their_mean_size": 25.8}, "one-shot HSE06 against r²SCAN+rVV10": {"on_each_member's_sign": {"agree": 2, "disagree": 0}, "on_each_pair's_order": {"agree": 1, "disagree": 0}, "mean_difference": 0.395, "mean_absolute_difference_as_percent_of_the_mean_size": 12.1, "mean_absolute_difference_in_changes_between_members_as_percent_of_their_mean_size": 3.5}, "HSE06 against r²SCAN+rVV10": {"on_each_member's_sign": {"agree": 2, "disagree": 0}, "on_each_pair's_order": {"agree": 1, "disagree": 0}, "mean_difference": 0.408, "mean_absolute_difference_as_percent_of_the_mean_size": 12.5, "mean_absolute_difference_in_changes_between_members_as_percent_of_their_mean_size": 2.1}}}]}